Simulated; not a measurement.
{"formula": "Rb2RhCl6", "space_group": "Fm-3m", "property": "orbital make-up of the electronic states", "method": {"name": "r²SCAN+rVV10, with Löwdin's projections of the states", "program": "our DFT code", "known_error": "In our tests on 61 crystals, our DFT code and VASP agreed within 0.05 eV on a centre and 1 point on a share nine times in ten, but another choice of orbitals often changes a share by 10 to 60% of itself, and typically moves a centre by 0.1 eV, or by 0.3 for an early metal's d and 0.7 for a metal's p."}, "notes": ["Our DFT code projects the states on free atoms' orbitals, made orthogonal by Löwdin's method, and our own script averages over energy, so counts and shares are approximate.", "A shell's centre is the mean energy of the middle 80% of its filled states, over all its element's atoms, and its marks are the means around their 10% and 90% points. Its count includes its share of the bonds, so a formally empty shell has one too.", "Energies are from the Fermi level, and states are counted down to −12 eV, or −17 for Rb 4p and Cl 3p. A shell may have gaps between its marks, so its centre is a mean and needn't be a level. Weight in a distant band can pull a mark far out, and the centre too.", "Densities of states are of both spins, and are converged to about 5%, except beside narrow peaks and in dips. Those at the Fermi level are averaged over about 0.1 eV, so beside a steep edge they take in its tail.", "The empty d shell of Rb isn't projected on, though those of Ca, Sr and Ba are. So the other atoms' figures take in part of that weight, and can read up to about a fifth higher than they would beside one of those three.", "The rest of the states lies in shells that aren't named, such as most elements' outer s, or in no orbital, as between the atoms. Most metals' empty p shells aren't projected on, so their neighbours' counts and shares take in part of that weight.", "These states are calculated without spin–orbit coupling, which would split Rb 4p.", "The remaining notes are on the crystal's structure and ground state.", "Without a U, r²SCAN+rVV10 can turn an insulating oxide or halide with moments into a metal.", "r²SCAN+rVV10 can give a metal moments that are too large, or that the real one lacks, and can choose the wrong order."], "caution": "The crystal's structure or ground state is in some doubt; see the notes after the results.", "structure": {"cell": {"a": 9.745}, "sites": [["Rb", "8c", 0.25, 0.25, 0.25], ["Rh", "4a", 0, 0, 0], ["Cl", "24e", 0.2385, 0, 0]], "relaxed_in": "r²SCAN+rVV10", "starting_structure": "a calculated one, made by putting other elements into a structure from the Materials Project or the Crystallography Open Database and relaxing it with the learned potential PET-OMat"}, "values": {"filled_shells": {"Rb 4p": {"electrons_per_atom": 6.0, "centre_eV": -8.81, "lower_mark_eV": -8.9, "upper_mark_eV": -8.7}, "Rh 4d": {"electrons_per_atom": 7.4, "centre_eV": -2.83, "lower_mark_eV": -4.4, "upper_mark_eV": -0.2}, "Cl 3p": {"electrons_per_atom": 5.4, "centre_eV": -1.98, "lower_mark_eV": -4.1, "upper_mark_eV": -0.6}}, "states_at_the_fermi_level_per_eV_per_atom": 0.74, "mean_states_per_eV_per_atom_in_ranges_from_the_fermi_level": {"−1.5 to 0 eV": 1.26, "−0.3 to 0 eV": 0.71, "0 to 0.3 eV": 0.37, "0 to 1.5 eV": 0.075}, "shares_at_the_fermi_level_percent": {"Rh 4d": 52, "Cl 3p": 46, "the rest": 1}, "states_at_the_fermi_level_per_eV_per_atom_of_its_element": {"Rh 4d": 3.46, "Cl 3p": 0.51}}, "ground_state": {"method": "r²SCAN+rVV10", "program": "our DFT code", "energy_above_hull_meV_per_atom": 0, "magnetic_order": "ferromagnetic"}, "notes_on_the_results": {"notes": ["Within 1.5 eV of the Fermi level the density of states, per eV and atom and averaged over about 0.1 eV, is highest (2.02) at −0.95 eV. It stays above half of that from −1.88 to −0.43 eV, which reaches beyond those 1.5 eV. Within 1.5 eV of the Fermi level it is lowest (0.000) at +0.95 eV.", "The remaining notes are on the crystal's structure and ground state.", "The Rh ions lie on a symmetry axis and, by a rough count from the net moment, may have their d level partly filled. Uniform strains that split it led to no clearly lower state, but no run started from a Jahn–Teller distortion that alternates from ion to ion. So r²SCAN+rVV10 could have missed a gap that needs such a distortion, or an order of the orbitals or charges.", "The ground state leaves out spin–orbit coupling, which is strong on Rh, and can change or remove the moments, and with them the order and any gap."]}, "run_times": {"this_property": ["Our DFT code, r²SCAN+rVV10 single point with density of states (9 atoms, 7×7×7 k-mesh, 12×12×12 k-mesh for the density of states, spin-polarised): 14 s on 16 vCPUs (AMD EPYC)."]}}